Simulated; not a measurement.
{"formula": "Ca3Mn2Cu2As4", "space_group": "P-3m1", "property": "magnetic ground state among collinear orders", "method": {"name": "r²SCAN", "program": "dft", "known_error": "On insulators without a U in our tests, it told rightly whether a magnet has a net moment or is an antiferromagnet in 124 of 135, missed measured ordered moments by 0.4 μB on average, and gave an order to 9 of 22 that really have none. Its competing phases and elements may have used any of our builds. Put on one zero, their energies agreed within 0.13 meV per atom in nine of ten, but about one magnetic run in fifty ended in another state."}, "notes": ["The moments are spins alone, and a site's is that within a sphere whose radius is about 0.4 of its atom's shortest bond."], "caution": "Some of these results are doubtful; see the notes after them.", "structure": {"cell": {"a": 4.181, "c": 14.942}, "sites": [["Ca", "1a", 0, 0, 0], ["Ca", "2c", 0, 0, 0.2652], ["Mn", "2d", "1/3", "2/3", 0.4447], ["Cu", "2d", "1/3", "2/3", 0.8662], ["As", "2d", "1/3", "2/3", 0.1324], ["As", "2d", "1/3", "2/3", 0.6134]], "relaxed_in": "r²SCAN", "starting_structure": "a calculated one from the Alexandria database"}, "values": {"magnetic_order": "antiferromagnetic", "kind_of_order_is_decided_in_this_method": true, "net_moment_μB_per_formula_unit": 0.0, "site_moments_μB": {"Mn": [4.02, -4.02]}, "list_of_orders": [{"order": "spins opposed in 2/3 of the Mn–Mn pairs at 3.06 Å, 1/3 at 5.20 Å and 2/3 at 13.39 Å", "energy_meV_per_magnetic_atom": -295}, {"order": "spins opposed in 2/3 of the Mn–Mn pairs at 3.06 Å, none at 5.20 Å and 1/3 at 13.39 Å", "energy_meV_per_magnetic_atom": -286}, {"order": "spins opposed in 5/6 of the Mn–Mn pairs at 3.06 Å, half at 5.20 Å and 5/6 at 13.39 Å", "energy_meV_per_magnetic_atom": -285}, {"order": "spins opposed in 2/3 of the Mn–Mn pairs at 3.06 Å, none at 5.20 Å and 2/3 at 13.39 Å", "energy_meV_per_magnetic_atom": -284}, {"order": "the ground state's order (spins opposed in all of the Mn–Mn pairs at 3.06 Å, all at 5.20 Å and all at 13.39 Å)", "energy_meV_per_magnetic_atom": -273}, {"order": "parallel spins", "energy_meV_per_magnetic_atom": 0}]}, "ground_state": {"method": "r²SCAN", "program": "dft", "energy_above_hull_meV_per_atom": 1}, "notes_on_the_results": {"notes": ["By their coarse meshes of k-points, the list's energies can be several meV off.", "Spins are opposed in all of the Mn–Mn pairs at 2.93 Å and in none at 4.18 Å. The spins form alternating (001) layers, 1.6 to 13.3 Å apart.", "No state is clearly lower than this one, of those found from ten collinear starts. The list's distances and energies, per Mn, are from rougher runs with fewer k-points, on the structure relaxed from parallel spins. With the two compared states relaxed and with the full k-points, this state lies 324 meV per Mn below parallel spins. The list leaves out further states, from −273 up.", "By our own fit to the orders' energies, the couplings compete. So a non-collinear order, which this search leaves out, may be lower.", "Calculated moments can open a gap as narrow as this crystal's in one that is really a metal, as r²SCAN's do in TaSe₂, though a real gap may also be wider."]}}